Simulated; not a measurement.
{"series": "Ions by the loss of PH3 from InMeₙ(PH3), in the gas", "what_changes": "the number of Me ligands, n", "about": "These values are gathered from the members' own records, and the series may have further members that aren't given here. A pair of members is compared in the methods that have both. The methods disagree on it if two put it in opposite orders, each by more than any stated margin, and it's otherwise too close to tell if one is within that margin. Signs are counted likewise. A percentage is null where the mean size is within the margin. Agreement between methods doesn't show that they're right.", "quantities": [{"quantity": "the threshold at 0 K of dissociative ionisation, in eV", "methods_and_checks": ["A threshold is the least energy that an electron has to bring for the parts at rest, with no barrier or resonance calculated, and a negative one means that the step gives out energy. Single points in PySCF, in a triple-zeta basis with diffuse functions (quadruple zeta for CCSD(T)), on ωB97X-D3(BJ) structures, with a shared spin–orbit shift and, unless the value is vertical, zero-point energy. A member may never have been made. Each ion has the lowest form that any start reached. Other isomers weren't searched for, and may lie lower. The check that follows covers only the members that are marked as within it. On 16 measured thresholds of dissociative ionisation (of halomethanes, three hydrides and three carbonyls), ωB97M-V is off by a mean of 0.25 eV (2.1%), which passes the limit of 3% that was set beforehand, as do its trends."], "members": [{"member": "e⁻ + In(PH3) → In⁺ + PH3 + 2 e⁻", "ωB97M-V": 5.77, "PBE0-D3(BJ)": 5.99, "r²SCAN-D4": 6.11, "B2GP-PLYP-D3(BJ)": 5.87, "CCSD(T)": 5.78}, {"member": "e⁻ + InMe(PH3) → InMe⁺ + PH3 + 2 e⁻", "ωB97M-V": 7.53, "PBE0-D3(BJ)": 7.46, "r²SCAN-D4": 7.42, "B2GP-PLYP-D3(BJ)": 7.5, "CCSD(T)": 7.55}, {"member": "e⁻ + InMe2(PH3) → InMe2⁺ + PH3 + 2 e⁻", "ωB97M-V": 6.02, "PBE0-D3(BJ)": 6.08, "r²SCAN-D4": 6.18, "B2GP-PLYP-D3(BJ)": 6.05, "CCSD(T)": 6.08}, {"member": "e⁻ + InMe3(PH3) → InMe3⁺ + PH3 + 2 e⁻", "ωB97M-V": 8.34, "PBE0-D3(BJ)": 8.23, "r²SCAN-D4": 8.1, "B2GP-PLYP-D3(BJ)": 8.31, "CCSD(T)": 8.39}], "agreement": {"margin": 0.05, "all methods": {"on_each_member's_sign": {"agree": 4, "disagree": 0}, "on_each_pair's_order": {"agree": 6, "disagree": 0}}, "PBE0-D3(BJ) against ωB97M-V": {"on_each_member's_sign": {"agree": 4, "disagree": 0}, "on_each_pair's_order": {"agree": 6, "disagree": 0}, "mean_difference": 0.025, "mean_absolute_difference_as_percent_of_the_mean_size": 1.7, "mean_absolute_difference_in_changes_between_members_as_percent_of_their_mean_size": 12.1}, "r²SCAN-D4 against ωB97M-V": {"on_each_member's_sign": {"agree": 4, "disagree": 0}, "on_each_pair's_order": {"agree": 6, "disagree": 0}, "mean_difference": 0.0375, "mean_absolute_difference_as_percent_of_the_mean_size": 3.1, "mean_absolute_difference_in_changes_between_members_as_percent_of_their_mean_size": 21.8}, "B2GP-PLYP-D3(BJ) against ωB97M-V": {"on_each_member's_sign": {"agree": 4, "disagree": 0}, "on_each_pair's_order": {"agree": 6, "disagree": 0}, "mean_difference": 0.0175, "mean_absolute_difference_as_percent_of_the_mean_size": 0.7, "mean_absolute_difference_in_changes_between_members_as_percent_of_their_mean_size": 4.9}, "CCSD(T) against ωB97M-V": {"on_each_member's_sign": {"agree": 4, "disagree": 0}, "on_each_pair's_order": {"agree": 6, "disagree": 0}, "mean_difference": 0.035, "mean_absolute_difference_as_percent_of_the_mean_size": 0.5, "mean_absolute_difference_in_changes_between_members_as_percent_of_their_mean_size": 2.0}}}, {"quantity": "the threshold at 0 K of dissociative attachment, with the electron on what remains, in eV", "methods_and_checks": ["A threshold is the least energy that an electron has to bring for the parts at rest, with no barrier or resonance calculated, and a negative one means that the step gives out energy. Single points in PySCF, in a triple-zeta basis with diffuse functions (quadruple zeta for CCSD(T)), on ωB97X-D3(BJ) structures, with a shared spin–orbit shift and, unless the value is vertical, zero-point energy. A member may never have been made. Each ion has the lowest form that any start reached. Other isomers weren't searched for, and may lie lower. Thresholds of attachment aren't checked against measurements."], "members": [{"member": "e⁻ + In(PH3) → In⁻ + PH3", "note": "One determinant may give only part of the spin–orbit lowering of the free In⁻, so thresholds that produce it may be too high.", "ωB97M-V": -0.23, "PBE0-D3(BJ)": -0.21, "r²SCAN-D4": -0.25, "B2GP-PLYP-D3(BJ)": -0.09, "CCSD(T)": -0.27}, {"member": "e⁻ + InMe(PH3) → InMe⁻ + PH3", "ωB97M-V": 0.02, "PBE0-D3(BJ)": -0.05, "r²SCAN-D4": -0.13, "B2GP-PLYP-D3(BJ)": 0.07, "CCSD(T)": -0.03}, {"member": "e⁻ + InMe2(PH3) → InMe2⁻ + PH3", "ωB97M-V": -1.03, "PBE0-D3(BJ)": -0.88, "r²SCAN-D4": -0.89, "B2GP-PLYP-D3(BJ)": -0.97, "CCSD(T)": -1.09}, {"member": "e⁻ + InMe3(PH3) → InMe3⁻ + PH3", "ωB97M-V": 0.07, "PBE0-D3(BJ)": 0.09, "r²SCAN-D4": -0.02, "B2GP-PLYP-D3(BJ)": 0.16, "CCSD(T)": 0.02}], "agreement": {"margin": 0.05, "all methods": {"on_each_member's_sign": {"agree": 2, "disagree": 1, "too_close_to_tell": 1}, "on_each_pair's_order": {"agree": 5, "disagree": 0, "too_close_to_tell": 1}}, "PBE0-D3(BJ) against ωB97M-V": {"on_each_member's_sign": {"agree": 3, "disagree": 0, "too_close_to_tell": 1}, "on_each_pair's_order": {"agree": 5, "disagree": 0, "too_close_to_tell": 1}, "mean_difference": 0.03, "mean_absolute_difference_as_percent_of_the_mean_size": 19.3, "mean_absolute_difference_in_changes_between_members_as_percent_of_their_mean_size": 18.6}, "r²SCAN-D4 against ωB97M-V": {"on_each_member's_sign": {"agree": 2, "disagree": 0, "too_close_to_tell": 2}, "on_each_pair's_order": {"agree": 5, "disagree": 0, "too_close_to_tell": 1}, "mean_difference": -0.03, "mean_absolute_difference_as_percent_of_the_mean_size": 29.6, "mean_absolute_difference_in_changes_between_members_as_percent_of_their_mean_size": 26.5}, "B2GP-PLYP-D3(BJ) against ωB97M-V": {"on_each_member's_sign": {"agree": 3, "disagree": 0, "too_close_to_tell": 1}, "on_each_pair's_order": {"agree": 5, "disagree": 0, "too_close_to_tell": 1}, "mean_difference": 0.085, "mean_absolute_difference_as_percent_of_the_mean_size": 25.2, "mean_absolute_difference_in_changes_between_members_as_percent_of_their_mean_size": 8.5}, "CCSD(T) against ωB97M-V": {"on_each_member's_sign": {"agree": 2, "disagree": 0, "too_close_to_tell": 2}, "on_each_pair's_order": {"agree": 5, "disagree": 0, "too_close_to_tell": 1}, "mean_difference": -0.05, "mean_absolute_difference_as_percent_of_the_mean_size": 14.8, "mean_absolute_difference_in_changes_between_members_as_percent_of_their_mean_size": 1.7}}}]}